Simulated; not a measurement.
{"formula": "Ag2SbAsTe4", "space_group": "P2/m", "property": "band gap", "method": {"name": "HSE06, without phonons or spin–orbit coupling, but for the values that name the coupling", "program": "dft", "known_error": "In our tests HSE06 closed several narrow gaps, of up to 0.3 eV, and an optical one of 0.75 eV. A zero can also be false where the real crystal has a lower symmetry."}, "notes": ["The calculation keeps the crystal's symmetry, so it could miss a gap that needs orbitals or charges to order, or atoms to pair."], "structure": {"cell": {"a": 7.266, "b": 4.238, "c": 7.316, "beta": 109.84}, "sites": [["Ag", "1a", 0, 0, 0], ["Ag", "1f", 0, 0.5, 0.5], ["Sb", "1e", 0.5, 0.5, 0], ["As", "1g", 0.5, 0, 0.5], ["Te", "2m", 0.2431, 0, 0.7387], ["Te", "2n", 0.2493, 0.5, 0.2582]], "relaxed_in": "r²SCAN+rVV10", "starting_structure": "a calculated one from the Alexandria database"}, "values": {"band_gap_eV": 0.0, "band_gap_with_spin_orbit_eV": 0.0}, "ground_state": {"method": "r²SCAN+rVV10", "program": "dft", "energy_above_hull_meV_per_atom": 29, "band_gap_eV": 0.0, "band_gap_with_spin_orbit_eV": 0.0, "magnetic_order": "none"}, "notes_on_the_results": {"notes": ["When HSE06 is made self-consistent with spin–orbit coupling, there is still no gap."]}, "run_times": {"this_property": ["HSE06 single point with band energies (8 atoms, 80 k-points, bands at 10 k-points): 35 s on 16 vCPUs (AMD EPYC).", "HSE06 single point (8 atoms, 80 k-points): 24 s on 16 vCPUs (AMD EPYC).", "r²SCAN+SOC single point with band energies (8 atoms, 120 k-points, with a search for the band edges over many further k-points): 18 s on 16 vCPUs (AMD EPYC).", "HSE06+SOC single point with band energies (8 atoms, 80 k-points, bands at 3 k-points): 2.4 min on 32 vCPUs (AMD EPYC).", "r²SCAN single point (8 atoms, 48 k-points): 8 s on 4 vCPUs (AMD EPYC).", "r²SCAN single point (8 atoms, 420 k-points): 11 s on 16 vCPUs (AMD EPYC).", "r²SCAN single point with band energies (8 atoms, 224 k-points, bands at 299 k-points): 14 s on 16 vCPUs (AMD EPYC).", "Together these used 1.7 vCPU-hours."]}}